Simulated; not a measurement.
{"formula": "FeSbAs", "space_group": "P2_1/c", "property": "electric field gradients and quadrupole couplings", "method": {"name": "r²SCAN", "program": "dft", "known_error": "In our tests on 74 crystals, none a known magnet or with a U, 83 quadrupole couplings lay typically 10% from the measured ones, but small ones can be far off, and in four salts with nearly degenerate d orbitals Fe's Mössbauer splittings were mostly 1.6 to 3 times too large."}, "notes": ["The gradients are for atoms at rest. Vzz is the tensor's principal value of largest size. A coupling is the size of eQVzz/h, for the isotope's tabulated quadrupole moment Q (Stone, IAEA, INDC(NDS)-0833, 2021).", "Spin–orbit coupling is left out, which can move the gradients at and beside Sb. In our tests it moved some heavy elements' by next to nothing, and Bi's in Bi₂Se₃ by over half.", "The remaining notes are on the crystal's structure and ground state.", "r²SCAN puts the magnetic metals Cr, Fe and Co too low in energy beside many of their compounds, so one that has been made can seem unstable, most of all where that element is among its competing phases.", "r²SCAN can give a metal moments that are too large, or that the real one lacks, and can choose the wrong order."], "caution": "Some of these results are doubtful; see the notes after them.", "values": {"sites": {"Fe": {"Vzz_1e21_V_per_m2": -7.08, "asymmetry": 1.0}, "Sb": {"Vzz_1e21_V_per_m2": -24.1, "asymmetry": 0.12, "isotope": "121Sb", "quadrupole_coupling_size_MHz": 317, "highest_NQR_line_MHz": 94.7}, "As": {"Vzz_1e21_V_per_m2": -16.9, "asymmetry": 0.24, "isotope": "75As", "quadrupole_coupling_size_MHz": 127, "highest_NQR_line_MHz": 64.1}}}, "structure": {"cell": {"a": 6.51, "b": 6.256, "c": 6.327, "beta": 120.96}, "sites": [["Fe", "4e", 0.2254, 0.011, 0.496], ["Sb", "4e", 0.3415, 0.6339, 0.689], ["As", "4e", 0.1507, 0.1412, 0.8059]], "relaxed_in": "r²SCAN", "starting_structure": "a calculated one from the Alexandria database"}, "ground_state": {"method": "r²SCAN", "program": "dft", "energy_above_hull_meV_per_atom": 47, "magnetic_order": "antiferromagnetic"}, "notes_on_the_results": {"notes": ["By Löwdin's projections, As's p orbital along the axis of Vzz holds 1.35 electrons, and the two across it 1.13 each on average. These counts move charge from anions to cations, so they compare only between sites with like neighbours, and to about 0.03 electron. In our tests such counts followed large changes of a gradient, but not always those of about 10%.", "At Fe and Sb, a coarser mesh of k-points may change the gradient by up to a quarter, or by 0.04 × 10²¹ V/m² where it is small.", "The gradients are those of the magnetic state, whose order, uneven filling of the orbitals or slight distortion can give a site a gradient or an asymmetry that the structure's symmetry forbids. Where it makes a site's atoms differ, the largest is given. Vzz runs from −16.9 to −14.5 at As, from −7.08 to +5.21 at Fe and from −24.1 to −18.9 at Sb. An NQR line leaves out the hyperfine field of that order, which would split it.", "Where the asymmetry is near 1, Vzz's sign and axis say little.", "The remaining notes are on the crystal's structure and ground state.", "In its magnetic order, a distortion strains the crystal by up to 0.2% and shifts atoms by up to 0.04 Å, which is averaged out in the structure that is given."]}, "run_times": {"this_property": ["r²SCAN single point with electric field gradients (24 atoms, 490 k-points, spin-polarised): 4.2 min on 32 vCPUs (AMD EPYC).", "r²SCAN single point with electric field gradients (24 atoms, 240 k-points, spin-polarised): 3.0 min on 16 vCPUs (AMD EPYC).", "r²SCAN single point (24 atoms, 240 k-points, spin-polarised): 5.1 min on 16 vCPUs (AMD EPYC).", "Together these used 4.4 vCPU-hours."]}}